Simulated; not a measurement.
{"formula": "Na2UTaO6", "space_group": "P4mm", "property": "relaxed structure and formation energy", "method": {"name": "r²SCAN+U (U = 1 eV on uranium)", "program": "dft", "known_error": "On oxides and halides of Ce and uranium in our tests, it missed measured formation enthalpies by 0.04 eV per atom on average."}, "notes": ["A learned potential took the relaxation's first steps, and DFT finished it. No distortion of lower symmetry was looked for, except any that an order of spins or orbitals brings, so the crystal may be unstable against one.", "The values with spin–orbit coupling rest on a further run, with no atom moved and the spins started along c. All the others leave it out.", "The hull is built from a list of measured and predicted phases of these elements, in the same method. Most of those were relaxed by a learned potential and then loosely by DFT, which in a few left the potential's cell as it was.", "The energies of the metals with a U, and of O₂, F₂ and Cl₂, each have a shift that is fitted to measured formation enthalpies.", "A label such as O1 counts that element's sites, in the structure's order.", "The formation energy is relative to bcc Na, uranium's fitted energy, bcc Ta and O₂'s fitted energy.", "Our list of phases has no other structure of this formula, so none was compared.", "The moments on uranium are the spins alone, without the orbital moment, which opposes the spin and is usually as large or larger. The real moments on uranium, and their order, may be quite different, or they may vanish.", "Uranium has no stable isotope, so this crystal is radioactive.", "Its gap is called direct or indirect in the zone of the magnetic cell, which is twice as large as the crystal's primitive cell and folds its bands.", "The formation energy isn't corrected for spin–orbit coupling.", "In our tests on UO₂, CeO₂ and CeF₃, the gap in r²SCAN+U was about 1 to 3 eV too narrow (against the measured gaps in Chen and Kaltsoyannis, J. Phys. Chem. C 126, 11426, 2022; Lukens et al., Chemical Science, 2023; and Itoh et al., Journal of Luminescence, 2009).", "With spin–orbit coupling a gap in r²SCAN+U is usually too narrow, so it needn't be nearer the real one than the gap without.", "r²SCAN+U can choose the wrong magnetic order, or give one to a crystal that really has none."], "caution": "Some of these results are doubtful; see the notes after them.", "values": {"formation_energy_eV_per_atom": -2.983, "energy_above_hull_meV_per_atom": 69, "band_gap_eV": 2.57, "gap_is_direct": true, "least_direct_gap_eV": 2.57, "density_g_per_cm3": 6.6, "volume_Å3_per_atom": 14.12, "magnetic_order": "antiferromagnetic", "kind_of_order_is_decided_in_this_method": true, "net_moment_μB_per_formula_unit": 0.0, "band_gap_with_spin_orbit_eV": 2.24, "dimensions_of_bonding": 3, "is_polar": true, "nearest_neighbours_Å": {"Ta–O": 1.83, "U–O": 2.1, "Na–O": 2.56}, "neighbours": {"Na": "8 O (4 at 2.56, 2 at 2.92 and 2 at 2.94 Å) [4 more O at 3.38 Å]", "U": "6 O (1 at 2.10, 1 at 2.13 and 4 at 2.14 Å) [UO₆ octahedron, angles 86 to 94°]", "Ta": "6 O (1 at 1.83, 4 at 1.98 and 1 at 2.40 Å) [TaO₆ octahedron, uneven bonds, angles 81 to 99°]", "O1": "2 U at 2.10 and 2.13 Å (180° apart) and 4 Na at 2.92 Å", "O2": "2 Ta at 1.83 and 2.40 Å (180° apart) and 4 Na at 2.94 Å", "O3": "1 Ta at 1.98 Å, 1 U at 2.14 Å and 2 Na at 2.56 Å"}, "shortest_distances_of_other_pairs_Å": {"Na–U": 3.34, "Na–Ta": 3.44}, "lowest_mixture_of_other_formulas": [{"formula": "NaTaO3", "space_group": "Pnma", "share_of_atoms": 0.5, "formation_energy_eV_per_atom": -2.987, "structure_is_from": "the Materials Project"}, {"formula": "NaUO3", "space_group": "Pnma", "share_of_atoms": 0.5, "formation_energy_eV_per_atom": -3.117, "structure_is_from": "the Materials Project"}], "energy_above_that_mixture_meV_per_atom": 69}, "structure": {"cell": {"a": 5.779, "c": 4.227}, "sites": [["Na", "2c", 0.5, 0, 0], ["U", "1a", 0, 0, 0.3971], ["Ta", "1b", 0.5, 0.5, 0.4416], ["O", "1a", 0, 0, 0.8937], ["O", "1b", 0.5, 0.5, 0.8748], ["O", "4d", 0.2615, 0.2615, 0.3645]], "relaxed_in": "r²SCAN+U (U = 1 eV on uranium)", "before_relaxation": {"source": "a calculated one from the Alexandria database", "space_group": "P4mm", "cell": {"a": 5.821, "c": 4.25}, "sites": [["Na", "2c", 0.5, 0, 0], ["U", "1a", 0, 0, 0.4032], ["Ta", "1b", 0.5, 0.5, 0.4483], ["O", "1a", 0, 0, 0.9001], ["O", "1b", 0.5, 0.5, 0.8838], ["O", "4d", 0.2606, 0.2606, 0.3744]]}}, "notes_on_the_results": {"notes": ["Through its 8 O, Na shares faces with 4 Na, 2 U and 2 Ta, and corners with 4 Na, 2 U and 2 Ta. Through its 6 O, U shares faces with 4 Na, and corners with 4 Na, 2 U (U–O–U 180°) and 4 Ta. Through its 6 O, Ta shares faces with 4 Na, and corners with 4 Na, 4 U and 2 Ta (Ta–O–Ta 180°).", "Occupations of the f shells' natural orbitals, out of 1 for each spin, with U = 1 eV on uranium: U, majority 1.00, 0.24, 0.21 × 2, 0.08 × 3 and minority 0.18, 0.16 × 2, 0.08 × 3, 0.00. These 5f orbitals are found without spin–orbit coupling, which would mix them, so the real states are combinations of them.", "The electrons with a U may settle in several states, and this is the lowest that a search found in this cell."]}, "run_times": {"relaxation_and_ground_state": ["The learned potential PET-OMat, first guess at the structure, which DFT may not use (10 atoms): 7 s on 4 vCPUs (Intel Xeon).", "r²SCAN+U single point, 16 runs: from 7 s (10 atoms, 48 k-points, light settings) to 90 s (10 atoms, 384 k-points, spin-polarised) on 4 vCPUs, summing to 8.0 min.", "r²SCAN+U single point (20 atoms, 192 k-points, spin-polarised): 44 s on 16 vCPUs (Intel Xeon).", "r²SCAN+U search for the lowest filling of the orbitals, 2 runs (spin-polarised, light settings): 17 s (20 atoms, 8 k-points) and 83 s (10 atoms, 16 k-points) on 4 vCPUs (Intel Xeon).", "r²SCAN+U relaxation (10 atoms, 72 k-points, spin-polarised, 8 steps): 2.7 min on 4 vCPUs (Intel Xeon).", "r²SCAN+U single point with band energies, 2 runs (20 atoms, 192 k-points, spin-polarised): 51 s (bands at 12 k-points) and 61 s (bands at 56 k-points) on 16 vCPUs (Intel Xeon).", "r²SCAN+U single point with band energies (20 atoms, 24 k-points, bands at 10 k-points, spin-polarised): 70 s on 4 vCPUs (Intel Xeon).", "r²SCAN+U+SOC single point with band energies, 2 runs (20 atoms, 24 k-points): 78 s (bands at 10 k-points) and 9.9 min (with a search for the band edges over many further k-points) on 16 vCPUs (Intel Xeon).", "Together these used 4.6 vCPU-hours."]}}